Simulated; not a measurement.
{"formula": "Sr2FeO3F", "space_group": "P4/nmm", "property": "magnetic ordering temperature, exchange couplings and magnons", "method": {"name": "r²SCAN linear response, with a classical Monte Carlo", "program": "The DFT code and UppASD 6.0.2", "known_error": "On insulators it came within a fifth of the measured ordering temperature for 10 of 16 in our first test, but within a quarter for only 3 of 11 in a second, where it gave 0.5 to 5 times the measured one."}, "notes": ["The spins are turned slightly, with all the electrons free to relax, and the energy is mapped on E = −Σ J e·e over pairs of unit vectors, so a positive J favours parallel spins.", "The response is on a k-mesh of 64 points, with 292 empty bands and a smearing of 0.05 eV.", "The response leaves out the U with which the crystal was relaxed.", "The Curie–Weiss temperature is much rougher than an ordering temperature, and can have the wrong sign where couplings compete.", "A coupling's neighbours are the number of such pairs that an atom of its first site has, on average.", "With the same couplings, quantum spins S would have mean-field and Curie–Weiss temperatures (S + 1)/S times as large as these classical ones.", "For Cr, Mn, Fe and Ni, r²SCAN's couplings are about 1.1 to 1.7 times too strong (judging by Alaei et al., arXiv:2504.15764). Classical spins order too low, which partly hides that in the temperature.", "An element's sites are numbered as they come in the structure.", "The remaining notes are on the crystal's structure and ground state.", "In our tests on oxides, the gap in r²SCAN with a U missed measured ones by 0.5 eV on average, and was about as often too wide as too narrow.", "r²SCAN+U can choose the wrong magnetic order, or give one to a crystal that really has none."], "caution": "Some of these results are doubtful; see the notes after them.", "values": {"neel_temperature_K": 395, "mean_field_temperature_K": 887, "curie_weiss_temperature_K": -816, "model_keeps_the_order": true, "magnon_bandwidth_meV": 100, "fastest_magnon_speed_km_per_s": 42, "mean_spins_with_what_they_induce_μB": {"Fe": 4.69}, "chief_couplings": [{"pair": "Fe–Fe", "distance_Å": 3.86, "neighbours": 4, "spins": "opposed", "J_meV": -54.8}, {"pair": "Fe–Fe", "distance_Å": 5.47, "neighbours": 4, "spins": "parallel", "J_meV": 1.4}, {"pair": "Fe–Fe", "distance_Å": 6.59, "neighbours": 4, "spins": "half opposed", "J_meV": -0.26}, {"pair": "Fe–Fe", "distance_Å": 7.66, "neighbours": 4, "spins": "half opposed", "J_meV": -0.02}, {"pair": "Fe–Fe", "distance_Å": 7.73, "neighbours": 4, "spins": "parallel", "J_meV": 1.1}]}, "measured": ["Measured on Sr2FeO3F (K2NiF4 type): Néel temperature 358 K."], "structure": {"origin_choice": 2, "cell": {"a": 3.865, "c": 13.154}, "sites": [["Sr", "2c", 0.25, 0.25, 0.1045], ["Sr", "2c", 0.25, 0.25, 0.3771], ["Fe", "2c", 0.25, 0.25, 0.7719], ["O", "2c", 0.25, 0.25, 0.9174], ["O", "4f", 0.75, 0.25, 0.2544], ["F", "2c", 0.25, 0.25, 0.5658]], "relaxed_in": "r²SCAN+U (U = 2.5 eV on Fe)", "starting_structure": "a measured one from the Crystallography Open Database"}, "ground_state": {"method": "r²SCAN+U", "program": "dft", "energy_above_hull_meV_per_atom": 3, "magnetic_order": "antiferromagnetic"}, "notes_on_the_results": {"notes": ["In this calculation it is an insulator. The moment on O1 (0.19 μB) counts as induced, and not as a spin.", "All of one atom's couplings add up to: Fe +229 meV. In such a sum each counts as positive where it favours this order. The model fades them out between 7 and 14 Å, and each sum is of the faded ones, though the chief couplings are given whole. In the model, parallel spins lie 220 meV per spin above this order, with the structure held.", "In the model this order is stable against every small turn, so no spiral, canting or other order lies lower.", "Its layers or chains are hardly coupled, or their couplings cancel, and a lone layer or chain of such spins never quite orders. So the Monte Carlo's figure is only an estimate: the temperature at which the order spreads across the finite sample that was simulated, or across one of its layers. Whether and where the real crystal orders would depend on its anisotropy and on quantum fluctuations, which are left out.", "The magnons are from linear spin-wave theory without anisotropy. The long waves' speed in the slowest direction couldn't be settled."]}, "run_times": {"this_property": ["r²SCAN single point (28 atoms, 36 k-points, spin-polarised, light settings): 41 s on 4 vCPUs (AMD EPYC).", "r²SCAN single point with exchange couplings (28 atoms, 64 k-points, spin-polarised): 3.9 min on 16 vCPUs (AMD EPYC).", "UppASD, classical Heisenberg Monte Carlo temperature scan with the model's ground state and spin waves (4 spins and 236 couplings per cell, supercells of some thousands of spins): 49 s on 16 vCPUs (AMD EPYC).", "Together these used 78 vCPU-minutes."]}}